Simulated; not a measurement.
{"formula": "Nb6AuIn", "space_group": "Pm-3", "property": "optical response and colour of a metal", "method": {"name": "r²SCAN", "program": "dft", "known_error": "In our tests on 21 metals, its reflectance near 633 nm missed the measured one by 4 percentage points in the median, but by 19 to 28 in copper, TiN and AuAl₂, and in an earlier test by 38 in VN."}, "notes": ["The spectrum is that of independent particles, without local fields or spin–orbit coupling. The free electrons' damping isn't calculated, but taken as 0.1 eV. The transitions between bands are smeared by 0.1 eV, and their lifetimes, which would smooth peaks and dips, are left out.", "A reflectance is a flat surface's at normal incidence, and the colour is that of its mirror reflection in daylight. They and ε are means over polarisations. The film is free-standing and has that mean ε, and the sunlight is AM1.5G. The sphere is far smaller than the wavelength, and a value for a range is a mean over photon energy.", "The lowest plasmon is taken as the first energy at which ε₁ rises through zero with an ε₂ under 2, or under 5 if that zero is sharp. The strongest peak of energy loss can lie far higher. Over 8 eV ε₁ often grazes zero, so the plasmon can be many eV wide, and another zero could have counted. Its energy hasn't been tested against measurement."], "structure": {"cell": {"a": 5.259}, "sites": [["Nb", "6f", 0.2437, 0, 0.5], ["Au", "1a", 0, 0, 0], ["In", "1b", 0.5, 0.5, 0.5]], "relaxed_in": "r²SCAN", "starting_structure": "a calculated one, made by putting other elements into a structure from the Materials Project or the Crystallography Open Database and relaxing it with the learned potential PET-OMat"}, "values": {"unscreened_plasma_energy_of_free_electrons_eV": 3.55, "lowest_plasmon_eV": 18.85, "interband_onset_eV": null, "reflectance_percent": {"450 nm": 61, "550 nm": 63, "633 nm": 65, "650 nm": 64}, "permittivity_at_633_nm": {"ε1": -6.2, "ε2": 33}, "interband_ε2": {"0.5 eV": 96, "0.75 eV": 65, "1 eV": 56, "1.25 eV": 46, "1.5 eV": 38, "2 eV": 32, "3 eV": 19, "5 eV": 8.2}, "plasmonic_quality_−ε1/ε2_at_633_nm": 0.19, "colour_CIELAB": {"L*": 83, "a*": 2, "b*": 3, "C*": 3}, "sunlight_absorbed_by_an_opaque_piece_percent": 34, "daylight_through_a_10_nm_film_percent": 16, "absorption_of_a_small_sphere_in_water_um2_per_um3": {"400 to 700 nm": 11, "700 to 1350 nm": 3.5}, "mean_interband_ε2_from_800_to_2500_nm": 56}, "ground_state": {"method": "r²SCAN", "program": "dft", "energy_above_hull_meV_per_atom": 34, "magnetic_order": "none"}, "notes_on_the_results": {"notes": ["With the transitions between bands, the lowest plasmon lies at 18.85 eV, where the mean ε₁ rises through zero and ε₂, with the free electrons' part, is 0.77.", "Up to 8 eV, the mean ε₂ of the transitions between bands has a local peak of 12 at 5.8 eV. It is already over 1 at 0.3 eV, the lowest energy that is looked at, so no onset is given. A clear window, in which it stays under 1 just above the plasmon, is looked for only where the plasmon lies under 5 eV.", "The absorption of a small sphere of it in water has no strong, clear peak between 0.5 and 5 eV, but rises to 65 μm² per μm³ by 5 eV. The sphere's plasmon needs ε₁ near −3.5 and a small ε₂."]}, "run_times": {"this_property": ["r²SCAN single point with independent-particle optics (8 atoms, 432 k-points, 130 bands, k·p interpolation between the k-points): 44 s on 4 vCPUs (AMD EPYC)."]}}